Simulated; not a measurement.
{"formula": "KTmSnCl6", "space_group": "P312", "property": "band gap", "method": {"name": "HSE06, without phonons or spin–orbit coupling, but for the values that name the coupling", "program": "our DFT code"}, "notes": ["HSE06's band edges were sought on its k-mesh, at points where the ground state's bands lie at or near their edges, and where its own levels pointed to a narrower gap. So a place that symmetry doesn't fix is usually taken from those bands, and is only rough.", "Real 4f levels can lie within the gap, and absorb light below it.", "Coordinates of k are in the reciprocal axes of the conventional cell.", "The remaining notes are on the crystal's structure and ground state.", "Tm is calculated as trivalent, with its 4f electrons held in the core, so their moment and levels are left out. Its PAW file is pslibrary's, regenerated with an added f projector that was set by agreement with VASP.", "Tm's empty 4f level may really lie below the conduction band, and narrow the gap.", "The ground state's values with spin–orbit coupling are our DFT code's without it, plus the changes that VASP finds in r²SCAN, since our DFT code can't add it with our PAW files that hold 4f electrons in the core."], "values": {"band_gap_eV": 4.72, "gap_type": "indirect", "valence_top_at": "near k = (0.67, −0.33, 0.23)", "conduction_bottom_at": "A", "least_direct_gap_eV": 4.79, "least_direct_gap_at": "A", "band_gap_with_spin_orbit_eV": 4.62, "least_direct_gap_with_spin_orbit_eV": 4.62}, "structure": {"cell": {"a": 7.118, "c": 6.337}, "sites": [["K", "1a", 0, 0, 0], ["Tm", "1d", "1/3", "2/3", 0.5], ["Sn", "1f", "2/3", "1/3", 0.5], ["Cl", "6l", 0.0248, 0.3771, 0.2655]], "relaxed_in": "r²SCAN+rVV10", "starting_structure": "a calculated one from the Alexandria database"}, "ground_state": {"method": "r²SCAN+rVV10", "program": "our DFT code", "energy_above_hull_meV_per_atom": 35, "band_gap_eV": 4.11, "band_gap_with_spin_orbit_eV": 4.01, "magnetic_order_without_4f_moments": "none"}, "notes_on_the_results": {"notes": ["The gap with spin–orbit coupling is HSE06's, less the 0.10 eV that the coupling takes from the gap in VASP's r²SCAN on this structure. That is only an estimate. The least direct gap with it is estimated in the same way. The coupling can't be added in our DFT code, since our PAW files with 4f electrons in the core are only scalar-relativistic."], "on_the_method": {"known_error": "In our tests on ten ionic halides to which it gave 4 to 6 eV, HSE06 was 1.1 to 2.6 eV narrower than the measured band gap."}}, "run_times": {"this_property": ["Our DFT code, HSE06 single point with band energies (9 atoms, 3×3×3 k-mesh, bands at 5 k-points): 89 s on 16 vCPUs (Intel Xeon)."]}}